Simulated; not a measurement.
{"formula": "Na2NiAlO4", "space_group": "P2/m", "property": "effective masses", "method": {"name": "r²SCAN+U without spin–orbit coupling or phonons, as the bare bands' conductivity masses, averaged over each edge's carriers at 300 K", "program": "The DFT code and BoltzTraP2 26.3.1", "known_error": "We have no test on magnets, whose masses depend strongly on the functional and the U."}, "notes": ["A carrier's mass is the harmonic mean over directions.", "The distance to the next band is the least at one k-point, among the states within 0.1 eV of the edge.", "A density-of-states mass is that of one band with both spins which would hold as many carriers.", "The moments are held in their order, which a real crystal may have lost at 300 K. Another order, even of nearly the same energy, can halve or double a heavy mass.", "These masses can depend strongly on the U, and with the same U two codes differed by a quarter in one of our tests. Real carriers in such a crystal may hop as small polarons, which are left out.", "Coordinates of k are in the reciprocal axes of the conventional cell.", "The remaining notes are on the crystal's structure and ground state.", "In our tests on oxides, the gap in r²SCAN with a U missed measured ones by 0.5 eV on average, and was about as often too wide as too narrow.", "r²SCAN+U can choose the wrong magnetic order, or give one to a crystal that really has none."], "caution": "Some of these results are doubtful; see the notes after them.", "structure": {"cell": {"a": 5.152, "b": 2.839, "c": 5.583, "beta": 109.5}, "sites": [["Na", "1a", 0, 0, 0], ["Na", "1e", 0.5, 0.5, 0], ["Ni", "1f", 0, 0.5, 0.5], ["Al", "1g", 0.5, 0, 0.5], ["O", "2m", 0.2304, 0, 0.6845], ["O", "2n", 0.289, 0.5, 0.299]], "relaxed_in": "r²SCAN+U (U = 2.4 eV on Ni)", "starting_structure": "a calculated one from the Alexandria database"}, "values": {"electron_mass_mₑ": 1.5, "electron_masses_by_direction_mₑ": {"at 2° from a": 1.1, "along b": 1.3, "at 2° from the normal to the ab plane": 3.7}, "electron_density_of_states_mass_mₑ": 1.6, "effective_density_of_conduction_states_at_300_K_per_cm3": 4.9e+19, "conduction_bottom_at": "near k = (0.5, 0.27, 0)", "distance_to_the_next_conduction_band_of_its_spin_eV": "over 5", "distance_to_the_conduction_bottom_of_the_other_spin_eV": 1.68, "hole_mass_mₑ": 2.2, "hole_masses_by_direction_mₑ": {"along a": 0.95, "along b": 3.5, "normal to the ab plane": 24}, "hole_density_of_states_mass_mₑ": 2.5, "effective_density_of_valence_states_at_300_K_per_cm3": 9.9e+19, "valence_top_at": "Γ", "distance_to_the_next_valence_band_of_its_spin_eV": 1.07, "distance_to_the_valence_top_of_the_other_spin_eV": 0.98}, "ground_state": {"method": "r²SCAN+U", "program": "dft", "energy_above_hull_meV_per_atom": 25, "magnetic_order": "ferromagnetic", "kind_of_order_is_decided_in_this_method": false}, "notes_on_the_results": {"notes": ["Electrons, whose edge lies at a point near k = (0.5, 0.27, 0): 1.12 mₑ at 2° from a, 1.29 along b and 3.67 at 2° from the normal to the ab plane, with a harmonic mean of 1.55. Their density-of-states mass, that of one band with both spins which would hold as many carriers as all their valleys do, is 1.56 mₑ. At the edge's own wavevector, the next band of its spin lies 8.03 eV higher. Among the states within 0.1 eV of the edge, that vertical distance falls to about 7.14 eV. The other spin's edge lies about 1.68 eV higher.", "The gap of these bands, 0.32 eV, is well under HSE06's, 1.89, but HSE06 can overstate the gaps of such compounds, so either may be the nearer.", "The real crystal may be a metal, without these band edges.", "The remaining notes are on the crystal's structure and ground state.", "The magnetic order is undecided, since the lowest states are too close to rank with confidence.", "The gap depends on the order: in r²SCAN+U and on the same k-points, another state, with opposed spins and no net moment, has a gap that is 0.12 eV wider."]}, "run_times": {"this_property": ["r²SCAN+U single point with band energies, 5 runs (8 atoms, 480 k-points, spin-polarised): from 8 s to 25 s (both of those: bands at 320 k-points) on 16 vCPUs, summing to 72 s.", "BoltzTraP2, band interpolation and Boltzmann transport (8 atoms, 2 bands, 705 irreducible k-points): 13 s on 4 vCPUs (Intel Xeon).", "Together these used 20 vCPU-minutes."]}}